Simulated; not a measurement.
{"formula": "La2MgGe2", "space_group": "P4/mbm", "property": "optical response and colour of a metal", "method": {"name": "r²SCAN", "program": "dft", "known_error": "In our tests on 21 metals, its reflectance near 633 nm missed the measured one by 4 percentage points in the median, but by 19 to 28 in copper, TiN and AuAl₂, and in an earlier test by 38 in VN."}, "notes": ["The spectrum is that of independent particles, without local fields or spin–orbit coupling. The free electrons' damping isn't calculated, but taken as 0.1 eV. The transitions between bands are smeared by 0.1 eV, and their lifetimes, which would smooth peaks and dips, are left out.", "A reflectance is a flat surface's at normal incidence, and the colour is that of its mirror reflection in daylight. They and ε are means over polarisations. The film is free-standing and has that mean ε, and the sunlight is AM1.5G. The sphere is far smaller than the wavelength, and a value for a range is a mean over photon energy.", "r²SCAN misplaces the f levels of La, so the transitions from or to them are unreliable.", "The lowest plasmon is taken as the first energy at which ε₁ rises through zero with an ε₂ under 2, or under 5 if that zero is sharp. The strongest peak of energy loss can lie far higher. Over 8 eV ε₁ often grazes zero, so the plasmon can be many eV wide, and another zero could have counted. Its energy hasn't been tested against measurement."], "values": {"unscreened_plasma_energy_of_free_electrons_eV": 2.27, "least_unscreened_plasma_energy_over_polarisations_eV": 2.13, "polarisation_of_plasmon_and_onset": "along c", "lowest_plasmon_eV": 13.45, "interband_onset_eV": null, "reflectance_percent": {"450 nm": 50, "550 nm": 51, "633 nm": 50, "650 nm": 50}, "permittivity_at_633_nm": {"ε1": 12, "ε2": 22}, "interband_ε2": {"0.5 eV": 11, "0.75 eV": 14, "1 eV": 13, "1.25 eV": 15, "1.5 eV": 16, "2 eV": 22, "3 eV": 15, "5 eV": 8.7}, "colour_CIELAB": {"L*": 77, "a*": -1, "b*": 1, "C*": 1}, "sunlight_absorbed_by_an_opaque_piece_percent": 52, "daylight_through_a_10_nm_film_percent": 21, "width_of_hyperbolic_range_eV": 0.0, "absorption_of_a_small_sphere_in_water_um2_per_um3": {"400 to 700 nm": 12, "700 to 1350 nm": 3.6}, "mean_interband_ε2_from_800_to_2500_nm": 14}, "structure": {"cell": {"a": 7.616, "c": 4.508}, "sites": [["La", "4g", 0.1791, 0.6791, 0], ["Mg", "2b", 0, 0, 0.5], ["Ge", "4h", 0.3819, 0.8819, 0.5]], "relaxed_in": "r²SCAN", "starting_structure": "a calculated one from the Alexandria database"}, "ground_state": {"method": "r²SCAN", "program": "dft", "energy_above_hull_meV_per_atom": 0, "magnetic_order": "none"}, "notes_on_the_results": {"notes": ["The free electrons' plasma energy is 2.27 eV (2.1 across c and 2.5 along c). The plasmon is given for light polarised along c, where the crystal conducts best. That polarisation's ε₁ first rises through zero at 0.53 eV, but with an ε₂ of 7.0 that is too damped to count as a plasmon. The lowest zero that is sharp, or has little loss, is the plasmon at 13.45 eV.", "Up to 8 eV, the mean ε₂ of the transitions between bands has a local peak of 22 at 2.1 eV. For light polarised along c, the ε₂ of the transitions between bands is already over 1 at 0.3 eV, the lowest energy that is looked at, so no onset is given. A clear window, in which it stays under 1 just above the plasmon, is looked for only where the plasmon lies under 5 eV.", "The absorption of a small sphere of it in water has no strong, clear peak between 0.5 and 5 eV, but rises to 61 μm² per μm³ by 5 eV. The sphere's plasmon needs ε₁ near −3.5 and a small ε₂.", "From 2.80 eV to 4.28 eV, ε₁ is negative for one polarisation and positive for another, and that is the widest of several such stretches. But to count as hyperbolic it has to be larger in size than ε₂ in both, and no such range is 0.05 eV wide. Within that stretch it comes nearest at 4.12 eV, where ε is −3.9 + 9.0i across c and 4.1 + 11i along c."]}, "run_times": {"this_property": ["r²SCAN single point with independent-particle optics (10 atoms, 216 k-points, 182 bands, k·p interpolation between the k-points): 2.7 min on 4 vCPUs (AMD EPYC)."]}}